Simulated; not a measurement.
{"formula": "Eu2Mo2O7", "space_group": "R-3m", "property": "Mössbauer parameters", "of": {"nucleus": "151Eu"}, "method": {"name": "r²SCAN", "program": "dft", "known_error": "In our tests its isomer shifts missed 26 measured ones by 1.3 mm/s on average, of a range of 14."}, "notes": ["The parameters are for atoms at rest. Velocities are for the γ ray of 21.54 keV. They are calculated without the U, on the structure and in the magnetic order that r²SCAN+U gave. The coupling is eQVzz, for the ground level's tabulated quadrupole moment Q of +903 mb (Stone, IAEA, INDC(NDS)-0833, 2021). A site's number counts its element's sites in the structure's order.", "The isomer shift is against EuF₃, from the density at the nucleus by a straight line that is fitted to the measured shifts of 26 sites. It spreads the shifts of Eu(II) about half as widely again as they are measured. For Eu(III) it has held only in oxides and a fluoride. Beside Cl and Br, r²SCAN left that ion partly divalent, and its shift 4 mm/s too low. We haven't compared this nucleus's calculated couplings with measured ones.", "Spin–orbit coupling is left out, which can move the gradients at and beside Eu. In our tests it moved some heavy elements' by next to nothing, and Bi's in Bi₂Se₃ by over half.", "The gradients are those of the magnetic state, whose order, uneven filling of the orbitals or slight distortion can give a site a gradient or an asymmetry that the structure's symmetry forbids.", "In a metal, Eu that is really trivalent or of intermediate valence can come out too nearly divalent, with a shift that is several mm/s too low.", "The remaining notes are on the crystal's structure and ground state.", "r²SCAN can make the volume of a compound of divalent Eu 5% too small. It also binds trivalent Eu too weakly, by about 0.6 eV for each Eu atom beyond its usual error, in our test against measurement.", "r²SCAN+U can choose the wrong magnetic order, or give one to a crystal that really has none.", "With a U, an order of the d orbitals can distort a crystal far more than it really does."], "caution": "The crystal's structure or ground state is in some doubt; see the notes after the results.", "values": {"sites": {"Eu1": {"isomer_shift_mm_per_s": -4.3, "quadrupole_coupling_mm_per_s": null}, "Eu2": {"isomer_shift_mm_per_s": -3.7, "quadrupole_coupling_mm_per_s": null}}, "mean_isomer_shift_mm_per_s": -3.8}, "structure": {"cell": {"a": 7.323, "c": 18.345}, "sites": [["Eu", "3a", 0, 0, 0], ["Eu", "9d", 0.5, 0, 0.5], ["Mo", "3b", 0, 0, 0.5], ["Mo", "9e", 0.5, 0, 0], ["O", "6c", 0, 0, 0.1237], ["O", "18h", 0.1338, 0.8662, 0.4442], ["O", "18h", 0.1353, 0.8647, 0.6962]], "relaxed_in": "r²SCAN+U (U = 2.7 eV on Mo)", "starting_structure": "a calculated one from the Materials Project"}, "ground_state": {"method": "r²SCAN+U", "program": "dft", "energy_above_hull_meV_per_atom": 0, "magnetic_order": "ferromagnetic"}, "notes_on_the_results": {"notes": ["At Eu1 the calculation gives a quadrupole coupling eQVzz of −27.24 mm/s, from Vzz = −21.7 along c (towards a neighbouring O) and η = 0, with Vzz in 10²¹ V/m².", "At Eu2 the calculation gives a quadrupole coupling eQVzz of −27.85 mm/s, from Vzz = −22.2 towards a neighbouring O and η = 0.02, with Vzz in 10²¹ V/m².", "No quadrupole coupling is given as a value, since the f shell isn't half full, and this calculation can't be relied on for which of its orbitals are filled.", "No hyperfine field is given, since in our tests at Eu and Gd its contact part was 3 to 8 times the whole measured field.", "The remaining notes are on the crystal's structure and ground state.", "The crystal's relaxation began in space group Fd-3m with 22 atoms in the primitive cell, and didn't keep that symmetry.", "One compound that might be among its lowest competing phases, Eu₄Mo₄O₁₁ (from the Materials Project, space group Pbam, with 76 atoms in its primitive cell), went uncalculated, so the energy above the hull may be too low.", "Its Eu has a moment of about 6 μB, which marks it as trivalent, or nearly so. The real trivalent ion has no moment in its ground state, since its orbital moment, which is left out here, cancels its spin. r²SCAN+U also puts its one empty majority-spin 4f level at or just above the Fermi level, which closes any real gap or makes it far too narrow.", "The Mo ions lie on a symmetry axis and, by a rough count from the net moment, may have their d level partly filled. Uniform strains that split it led to no clearly lower state, but no run started from a Jahn–Teller distortion that alternates from ion to ion. So r²SCAN+U could have missed a gap that needs such a distortion, or an order of the orbitals or charges.", "The electrons with a U may settle in several states, and this is the lowest that a search found in this cell.", "The ground state's Fermi level lies about 0.1 eV below a gap of about 0.6 eV, with 3 holes between them for every 22 atoms. r²SCAN puts europium's filled 4f states too high, which often closes a gap, and then makes its magnetic order unreliable. In that functional the crystal's electrons nearly fill whole bands, so the real one may well be a semiconductor."]}, "run_times": {"this_property": ["r²SCAN single point (22 atoms, 50 k-points, spin-polarised): 10 min on 4 vCPUs (AMD EPYC).", "r²SCAN single point (22 atoms, 7×7×7 k-mesh, spin-polarised): 6.1 min on 16 vCPUs (AMD EPYC).", "r²SCAN single point with electric field gradients, 2 runs (22 atoms, spin-polarised): 2.2 min (7×7×7 k-mesh) and 4.1 min (9×9×9 k-mesh) on 16 vCPUs (AMD EPYC).", "Together these used 4.0 vCPU-hours."]}}